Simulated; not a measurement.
{"film": "amorphous Al₂O₃", "guest": "Al", "method": "Plane-wave PAW DFT in our DFT code, at Γ, in fixed periodic cells with one added atom of the guest. Many starts were proposed by a learned potential, and r²SCAN found every structure here, with a cutoff of 330 eV, coarse grids and a held total spin. Energies are single points at those structures, with a free spin and the program's search for lower electronic states, in r²SCAN, r²SCAN+rVV10 and PBEsol at 570 eV, and in HSE06 and DD-PBE0 at 510 eV. (The cutoffs are smooth, and the program's warnings quote their upper ends, 10% higher.) Another method may prefer another site, spin or path than r²SCAN's. DD-PBE0 is PBE0 with 1/ε∞ of exact exchange, here 0.36. A full shell with a wide gap was tested for a magnetic state only in r²SCAN. There is no spin–orbit coupling, and no thermal or zero-point term. A cell's highest filled and lowest empty Kohn–Sham levels are given where they lie at the guest, shifted for its images, which can put them outside the gap.", "cells": "The film is modelled by 6 periodic cells, with no surface, which were chosen from 8 for a low energy and a wide gap. First the learned potential PET-MAD-S 1.6 quenched them from the melt at a median rate of about 60 K/ps, with springs to keep hot anions from pairing. r²SCAN, in an earlier build of our DFT code, then aged each by keeping whichever of over 100 local disturbances lowered it, and r²SCAN+rVV10 relaxed it to zero stress. This record uses 4 of them.", "check_against_measurements": "We found no measured energy of solution or charge level to check these against. Ten ions' bonds in silica, two silicate glasses and As₂Se₃ were a mean of 3.7% from those in X-ray absorption, and mostly too long, which missed our mark of 3%. The measured ions have compensating charges nearby, which these lack, and six are in a glass of another composition.", "known_errors": "Cells scatter by a median 0.14 eV, and in 10 trials another seed's first search moved the stablest energy by a mean of 0.15 eV (each about 6% of a typical one), and at worst by 0.65 eV. In cells four times as large, 9 energies at charge +1 moved by a mean of 0.02 eV (about 1%), 16 at +2 by 0.10 eV (2%), and 10 at higher charges by 0.25 eV (5%), and at worst by 0.53 eV. About a tenth of charged sites have a potential that is centred away from the guest, and can be further off. VASP's r²SCAN, at the same structures, differed from 21 energies of solution by a mean of 0.04 eV (1.5%). A search twice as hard found a site over 0.1 eV lower for 16 of 81 charges, and ended that much higher for 3. Real films have rarer and deeper sites, and other defects, than a few small cells do, and their density may differ.", "film_alone": {"atoms_in_a_cell": {"Al": 44, "O": 66}, "density_g_per_cm3": 3.18, "r²SCAN_permittivity_at_Γ_as_a_median_of_three_cells": {"static": 7.99, "optical": 2.79}, "gap_at_Γ_eV": {"r²SCAN": 4.46, "r²SCAN+rVV10": 4.38, "PBEsol": 3.7, "HSE06": 5.53, "DD-PBE0": 7.41}}, "definitions": "An energy of solution is that of moving one atom from its own crystal (fcc Al, relaxed in each semilocal method on a dense mesh), or from the vacuum, to the lowest site found in a cell. Any electrons go to or from the middle of that method's gap. A real contact sets another Fermi level, and each eV higher adds the charge × 1 eV, so a negative energy needn't mean that the metal dissolves. A charge is the whole cell's, and needn't be the guest's oxidation state. Its images are corrected by Kumagai and Oba's scheme. Charges from 0 to +3 were tried. A learned potential relaxed over 100 starts in a cell, in its voids and its bonds, and at each charge r²SCAN relaxed the lowest few and some others. In cell 1 r²SCAN also started from low sites found there for Ge, Sn and Sb. In cell 2 r²SCAN also started from low sites found there for Fe, Co and V. In cell 3 r²SCAN also started from low sites found there for Rh, Co and Mo. In cell 4 r²SCAN also started from low sites found there for Hf, Ni and Ta. The guest replaces no atom, so a slow reaction with the film could end lower. A charge has values only if r²SCAN leaves no loose electron, hole or spin in the film in at least half of the cells, though the film's own bonds may take up or give a pair of electrons. A level under 0 or over the gap lies in a band. Two of the film's atoms count as bonded up to 0.33 Å over their covalent radii's sum, unless both are Si, Ge, B or P and they share two or more N, O or C neighbours. A bond is listed as broken or made only if their distance also changes by over 0.5 Å, and a metal's contacts with metals, Si or Ge aren't listed.", "stablest_charge_at_mid-gap": {"r²SCAN": "+3", "r²SCAN+rVV10": "+3", "PBEsol": "+3", "HSE06": "+3", "DD-PBE0": "+3"}, "its_mean_energy_of_solution_eV": {"from_its_crystal": {"r²SCAN": -2.58, "r²SCAN+rVV10": -2.78, "PBEsol": -2.61}, "from_the_free_atom": {"r²SCAN": -6.16, "r²SCAN+rVV10": -6.52, "PBEsol": -6.42, "HSE06": -6.87, "DD-PBE0": -7.59}}, "references'_moments_μB": {"the_free_atom": 1.0}, "mean_charge_levels_over_the_valence_edge_eV": {"r²SCAN": {"+3/+1": 3.25}, "r²SCAN+rVV10": {"+3/+1": 3.23}, "PBEsol": {"+3/+1": 2.8}, "HSE06": {"+3/+1": 4.1}, "DD-PBE0": {"+3/+1": 5.26}}, "methods_agree_on": {"the_stablest_charge": true, "the_sign_from_its_crystal": true, "the_sign_from_the_free_atom": true}, "by_charge": {"+1": {"mean_from_its_crystal_eV": {"r²SCAN+rVV10": -0.71, "PBEsol": -0.71}, "mean_from_the_free_atom_eV": {"r²SCAN+rVV10": -4.45, "PBEsol": -4.52, "HSE06": -4.2, "DD-PBE0": -4.47}, "r²SCAN_lowest_sites": {"cell 1": {"charge_correction_in_that_eV": 0.25, "film's_bonds_changed": {"broken": {"Al–O": 3}, "made": {"Al–O": 2}}, "neighbours_Å": "O 1.80, O 1.84, O 1.94, Al 2.64", "guest's_Bader_charge_e": 1.22, "cell's_moment_μB": 0, "highest_filled_level": {"over_the_film's_valence_edge_eV": 1.49, "share_on_the_guest": 0.34}, "atoms_within_3.6_Å_of_the_guest_xyz": "O 0.87 -0.64 1.44; O 0.12 1.82 -0.26; O 1.69 -0.13 -0.93; Al -2.35 -0.90 -0.80; O -2.47 1.26 -0.01; Al 2.60 -0.71 0.70; Al -1.47 2.15 -1.09; Al 1.38 -1.48 -2.02; O 0.43 -2.70 -1.25; Al 2.37 1.63 -1.10; Al 0.36 -2.01 2.40; O 2.88 1.15 0.79; O -2.54 -1.94 0.70; O -1.52 1.30 -2.66; O 0.39 -0.80 -3.27; Al 0.72 3.30 0.58; O -1.89 0.37 2.88; Al 0.08 0.90 -3.39; Al -2.83 1.29 1.66"}, "cell 2": {"charge_correction_in_that_eV": 0.32, "film's_bonds_changed": {"broken": {"Al–O": 24}, "made": {"Al–O": 15}}, "neighbours_Å": "O 1.79, O 1.82, O 1.85, O 1.86, O 1.89", "cell's_moment_μB": 0}, "cell 3": {"from_its_crystal_eV": -1.84, "charge_correction_in_that_eV": 0.31, "film's_bonds_changed": {"broken": {"Al–O": 31}, "made": {"Al–O": 36}}, "neighbours_Å": "O 1.78, O 1.83, O 1.84, O 1.86, O 2.01", "cell's_moment_μB": 0, "atoms_within_3.6_Å_of_the_guest_xyz": "O 0.52 -0.30 1.68; O 0.34 -1.49 -1.02; O -1.61 -0.67 0.59; O -0.43 1.78 -0.29; O 1.59 0.58 -1.07; Al -0.76 -1.53 2.04; Al 1.06 2.36 -1.17; Al 1.51 -0.86 -2.50; Al 0.46 -3.04 -0.23; Al 3.08 0.11 -0.06; O 2.65 1.08 1.49; O 0.39 -2.83 1.50; Al 2.10 -0.29 2.49; Al -1.96 2.62 -0.11; Al -3.10 -1.04 -0.27; O 3.13 -1.25 1.18"}, "cell 4": {"charge_correction_in_that_eV": 0.26, "film's_bonds_changed": {"broken": {"Al–O": 5}, "made": {"Al–O": 4}}, "neighbours_Å": "O 1.77, O 1.77, O 1.82, Al 2.50", "guest's_Bader_charge_e": 2.27, "cell's_moment_μB": 0, "highest_filled_level": {"over_the_film's_valence_edge_eV": 1.02, "share_on_the_guest": 0.29}, "atoms_within_3.6_Å_of_the_guest_xyz": "O -1.14 -1.35 0.18; O 1.73 0.23 -0.31; O -0.76 0.47 -1.59; Al -0.31 0.28 2.47; Al 2.16 0.70 1.39; Al -1.93 -1.26 -1.40; O 0.64 -2.95 -0.55; Al -2.26 1.40 -1.84; Al -0.02 -0.13 -3.26; O -0.85 -1.68 -2.72; O 1.35 0.53 2.98; O 1.58 -0.98 -2.76; Al -0.98 -3.18 0.22; Al 3.01 -0.31 -1.46; O 0.02 3.22 1.15; O -1.55 1.54 2.77; O -3.27 -0.05 -1.42; O -2.32 2.65 -0.63"}}}, "+3": {"mean_from_its_crystal_eV": {"r²SCAN": -2.58, "r²SCAN+rVV10": -2.78, "PBEsol": -2.61}, "mean_from_the_free_atom_eV": {"r²SCAN": -6.16, "r²SCAN+rVV10": -6.52, "PBEsol": -6.42, "HSE06": -6.87, "DD-PBE0": -7.59}, "r²SCAN_lowest_sites": {"cell 1": {"from_its_crystal_eV": -2.68, "charge_correction_in_that_eV": 1.34, "film's_bonds_changed": {"broken": {"Al–O": 10}, "made": {"Al–O": 6}}, "neighbours_Å": "O 1.69, O 1.74, O 1.76, O 1.84", "guest's_Bader_charge_e": 2.58, "cell's_moment_μB": 0}, "cell 2": {"from_its_crystal_eV": -2.52, "charge_correction_in_that_eV": 1.63, "film's_bonds_changed": {"broken": {"Al–O": 5}, "made": {"Al–O": 5}}, "neighbours_Å": "O 1.79, O 1.81, O 1.87, O 1.89, O 1.93", "guest's_Bader_charge_e": 2.59, "cell's_moment_μB": 0}, "cell 3": {"from_its_crystal_eV": -3.8, "charge_correction_in_that_eV": 1.75, "film's_bonds_changed": {"broken": {"Al–O": 33}, "made": {"Al–O": 34}}, "neighbours_Å": "O 1.78, O 1.83, O 1.84, O 1.85, O 2.01", "guest's_Bader_charge_e": 2.59, "cell's_moment_μB": 0, "atoms_within_3.6_Å_of_the_guest_xyz": "O 0.54 -0.25 1.68; O 0.36 -1.50 -0.99; O -1.59 -0.67 0.61; O -0.46 1.77 -0.31; O 1.62 0.57 -1.05; Al -0.73 -1.49 2.06; Al 1.04 2.34 -1.15; Al 1.50 -0.87 -2.48; Al 0.51 -3.03 -0.16; Al 3.11 0.10 -0.06; Al -3.08 -1.01 -0.26; O 0.47 -2.81 1.59; Al 2.12 -0.31 2.47; Al -1.97 2.63 -0.09; O 2.76 1.07 1.55; O 3.13 -1.27 1.18"}}}}, "charges_with_no_value": {"0": "In r²SCAN an electron lies in the film, away from the guest, in most or all of the cells.", "+2": "In r²SCAN an electron lies in the film, away from the guest, in most or all of the cells."}, "doubts": ["Some of these results are doubtful; see the notes after them."], "notes_on_the_results": {"doubts": ["At charge +1 in cell 3, in r²SCAN, r²SCAN+rVV10, PBEsol, HSE06 and DD-PBE0, an electron lies in the film, away from the guest.", "At charge +1 in cell 4, the film ends 0.25 eV lower in r²SCAN once the guest is taken out again, and that gain isn't counted.", "At charge +1, the cells' sites rank quite differently in PBEsol than in r²SCAN, so the mean there is probably too high, and its levels unsure.", "At charge +3, the cells' sites rank quite differently in PBEsol than in r²SCAN, so the mean there is probably too high, and its levels unsure."]}, "run_times": ["the guest's starting places, by geometry alone, 4 runs: 5 s each on 4 vCPUs (AMD EPYC).", "relaxations with a learned potential, and not DFT, 32 runs (111 atoms): 7 to 23 s each on one shared H100.", "relaxations at each charge, in r²SCAN at the searches' cutoff, in our DFT code, 4 runs (111 atoms): 441 to 759 s each on 8 vCPUs (AMD EPYC).", "relaxations at each charge, in r²SCAN at the searches' cutoff, in our DFT code, 17 runs (111 atoms): 62 to 462 s each on 4 vCPUs (AMD EPYC, AMD EPYC 9755, Intel Xeon).", "single points in r²SCAN, then r²SCAN+rVV10, then PBEsol, with the search for lower states, in our DFT code, 16 runs (110 to 111 atoms): 32 to 276 s each on 8 vCPUs (AMD EPYC, AMD EPYC 9755, Intel Xeon).", "single points in HSE06, then DD-PBE0, with the search for lower states, in our DFT code, 11 runs (110 to 111 atoms): 12 to 27 s each on one H200.", "relaxations of the film with the guest taken out, in r²SCAN at the searches' cutoff, in our DFT code, 10 runs (110 atoms): 69 to 443 s each on 4 vCPUs (AMD EPYC, AMD EPYC 9755, Intel Xeon).", "single points in r²SCAN, with the search for lower states, in our DFT code, 10 runs (110 atoms): 42 to 136 s each on 8 vCPUs (AMD EPYC, AMD EPYC 9755).", "single points in HSE06, then DD-PBE0, with the search for lower states, in our DFT code, 5 runs (111 atoms): 15 to 53 s each on one H100.", "the free atom in r²SCAN, in our DFT code (1 atoms): 227 s on 8 vCPUs (AMD EPYC).", "the free atom in r²SCAN+rVV10, in our DFT code (1 atoms): 298 s on 8 vCPUs (AMD EPYC).", "the free atom in PBEsol, in our DFT code (1 atoms): 52 s on 8 vCPUs (AMD EPYC).", "the free atom in HSE06, in our DFT code (1 atoms): 107 s on 8 vCPUs (AMD EPYC).", "the free atom in DD-PBE0, in our DFT code (1 atoms): 179 s on 8 vCPUs (AMD EPYC).", "the guest's own crystal, relaxed in r²SCAN, in our DFT code (1 atoms): 9 s on 8 vCPUs (AMD EPYC).", "the guest's own crystal, relaxed in r²SCAN+rVV10, in our DFT code (1 atoms): 8 s on 8 vCPUs (AMD EPYC).", "the guest's own crystal, relaxed in PBEsol, in our DFT code (1 atoms): 6 s on 8 vCPUs (AMD EPYC)."]}